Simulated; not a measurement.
{"formula": "RbNa2Pu2O7", "space_group": "Cmcm", "property": "band gap", "method": {"name": "HSE06, without phonons or spin–orbit coupling", "program": "dft", "known_error": "We have no test on such magnets, and in our tests on four magnetic dioxides of actinides HSE06 missed the measured gap by 0.3 eV on average."}, "notes": ["HSE06's band edges were sought on its k-mesh, at points where the ground state's bands lie at or near their edges, and where its own levels pointed to a narrower gap. So a place that symmetry doesn't fix is usually taken from those bands, and is only rough.", "HSE06 with spin–orbit coupling isn't set up here for magnets.", "Spin–orbit coupling, which is left out, splits a partly filled f shell, and may change this gap markedly.", "Coordinates of k are in the reciprocal axes of the conventional cell.", "The remaining notes are on the crystal's structure and ground state.", "A partly filled 5f shell has several states in r²SCAN, and a calculation can end in one that is up to 0.1 eV per atom above the lowest, with another gap and another ranking of the magnetic orders. An order of the 5f electrons can distort a crystal far more here than it really does: in our tests it strained a cubic one by 3.5%.", "r²SCAN puts the filled 5f levels of plutonium too high and the empty ones too low, so the real gap may be much wider than r²SCAN's, as it was by 1.5 to 2 eV in our tests of three dioxides.", "r²SCAN can choose the wrong magnetic order, or give one to a crystal that really has none."], "caution": "The crystal's structure or ground state is in some doubt; see the notes after the results.", "values": {"band_gap_eV": 2.23, "gap_type": "direct", "valence_top_at": "near k = (0, 1, 0.23)", "conduction_bottom_at": "near k = (0, 1, 0.23)", "least_direct_gap_eV": 2.23, "band_gap_with_spin_orbit_eV": null}, "structure": {"cell": {"a": 6.11, "b": 19.529, "c": 6.122}, "sites": [["Rb", "4c", 0, 0.2495, 0.25], ["Na", "8e", 0.2435, 0, 0], ["Pu", "4c", 0, 0.6397, 0.25], ["Pu", "4c", 0, 0.8622, 0.25], ["O", "4c", 0, 0.5425, 0.25], ["O", "4c", 0, 0.7378, 0.25], ["O", "4c", 0, 0.9657, 0.25], ["O", "16h", 0.2348, 0.1394, 0.5142]], "relaxed_in": "r²SCAN", "starting_structure": "a calculated one from the Alexandria database"}, "ground_state": {"method": "r²SCAN", "program": "dft", "energy_above_hull_meV_per_atom": 83, "band_gap_eV": 0.63, "magnetic_order": "ferromagnetic", "kind_of_order_is_decided_in_this_method": false}, "notes_on_the_results": {"notes": ["Both edges belong to the majority spin.", "The valence bands are as high at the zone-boundary point k = (0, 1, 0), to within 0.01 eV.", "The conduction bands are as low at a point near k = (0, 1, 0.33), to within 0.01 eV.", "The remaining notes are on the crystal's structure and ground state.", "The crystal's relaxation began in space group I4/mmm with 12 atoms in the primitive cell, and didn't keep that symmetry.", "The ground state's moments on plutonium are the spins alone, without the orbital moments that spin–orbit coupling brings. The real moments on plutonium, and their order, may be quite different, or they may vanish.", "The magnetic order is undecided, since an order that lay near or below parallel spins in rougher runs has no final run on this structure."]}, "run_times": {"this_property": ["HSE06 single point with band energies (24 atoms, 36 k-points, bands at 6 k-points, spin-polarised): 17 min on 16 vCPUs (Intel Xeon).", "HSE06 single point with band energies (24 atoms, 36 k-points, bands at 6 k-points, spin-polarised): 19 min on 32 vCPUs (AMD EPYC).", "PBEsol+U single point, 2 runs (24 atoms, 15 k-points, spin-polarised): 17 s to 4.8 min each on 4 vCPUs.", "PBEsol+U search for the lowest filling of the orbitals (24 atoms, 15 k-points, spin-polarised, light settings): 4.6 min on 4 vCPUs (AMD EPYC).", "Together these used 15 vCPU-hours."]}}